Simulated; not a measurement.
{"formula": "Rh4PtB2", "space_group": "Ima2", "property": "electric field gradients and quadrupole couplings", "method": {"name": "r²SCAN", "program": "dft", "known_error": "These runs use's own PAW data, which differ from the ground state's."}, "notes": ["The gradients are for atoms at rest. Vzz is the tensor's principal value of largest size. A coupling is the size of eQVzz/h, for the isotope's tabulated quadrupole moment Q (Stone, IAEA, INDC(NDS)-0833, 2021). A site's number counts its element's sites in the structure's order.", "Spin–orbit coupling is left out, which can move the gradients at and beside Pt. In our tests it moved some heavy elements' by next to nothing, and Bi's in Bi₂Se₃ by over half.", "We haven't compared a gradient at Pt with measurement, so the known error doesn't cover it."], "values": {"sites": {"Rh1": {"Vzz_1e21_V_per_m2": 1.71, "asymmetry": 0.09}, "Rh2": {"Vzz_1e21_V_per_m2": 1.64, "asymmetry": 0.01}, "Rh3": {"Vzz_1e21_V_per_m2": -2.08, "asymmetry": 0.19}, "Pt": {"Vzz_1e21_V_per_m2": 6.08, "asymmetry": 0.55, "Vzz_axis": "at 81° to its shortest bond (to B)"}, "B1": {"Vzz_1e21_V_per_m2": -0.38, "asymmetry": 0.79, "isotope": "11B", "quadrupole_coupling_size_MHz": 0.375, "highest_NQR_line_MHz": 0.206}, "B2": {"Vzz_1e21_V_per_m2": 0.47, "asymmetry": 0.79, "isotope": "11B", "quadrupole_coupling_size_MHz": 0.457, "highest_NQR_line_MHz": 0.251}}}, "structure": {"cell": {"a": 5.638, "b": 12.577, "c": 4.823}, "sites": [["Rh", "4b", 0.25, 0.0018, 0], ["Rh", "4b", 0.25, 0.6091, 0.0025], ["Rh", "8c", 0.015, 0.1885, -0.0008], ["Pt", "4b", 0.25, 0.1118, 0.5099], ["B", "4a", 0, 0, 0.3243], ["B", "4b", 0.25, 0.7501, 0.2519]], "relaxed_in": "r²SCAN", "starting_structure": "a calculated one from the Alexandria database"}, "ground_state": {"method": "r²SCAN", "program": "dft", "energy_above_hull_meV_per_atom": 91, "magnetic_order": "none"}, "notes_on_the_results": {"notes": ["By Löwdin's projections in the DFT code, Pt's d orbitals hold 8.89 electrons, and dxy + dx²−y² − (dxz + dyz)/2 − dz² is −0.13, with z along the axis of Vzz. These counts move charge from anions to cations, so they compare only between sites with like neighbours, and to about 0.03 electron. A positive imbalance makes Vzz more positive, but uneven p orbitals, which aren't counted, often outweigh it.", "The gradient at Pt is what is left of large parts that cancel.", "At Rh1, Rh2, Rh3, B1 and B2, a coarser mesh of k-points may change the gradient by up to a quarter, or by 0.04 × 10²¹ V/m² where it is small."]}, "run_times": {"this_property": ["r²SCAN single point with electric field gradients (14 atoms, 1,125 k-points): 3.3 min on 4 vCPUs (Intel Xeon).", "r²SCAN single point with electric field gradients on a coarser k-mesh as a check (14 atoms, 480 k-points): 2.2 min on 4 vCPUs (Intel Xeon).", "r²SCAN single point (14 atoms, 480 k-points): 23 s on 16 vCPUs (Intel Xeon).", "Together these used 28 vCPU-minutes."]}}